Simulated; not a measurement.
{"material": "C2/m Ni₃Sn₄(001) on Fm-3m NdTe(100)", "family": "joints between two conductors", "design": {"substrate": "NdTe", "film": "Ni3Sn4", "fit": 1}, "method": "One abrupt interface between two stoichiometric slabs in vacuum, at 0 K, with the film strained to the substrate. Indices are on the axes of each space group's standard setting. Each crystal was relaxed beforehand in r²SCAN+rVV10 in VASP. The learned potential PET-MAD ranked its faces and endings, and with D3 chose the arrangement, and but for magnetic metals and some other magnets set the film's thinning and inner displacements and each slab's far face, which DFT holds as they are. r²SCAN+rVV10 in our DFT code (PAW, 480 eV, dipole correction) relaxed up to 6 Å on each side of the interface, and the same atoms of each slab alone, for up to three pairs of endings. The values are those of the pair with the highest work of separation less the cost of its two cuts, which is the potential's less what the bare slabs gain in DFT.", "check_against_measurements": {"summary": "The works were compared with published values for 30 pairs. The 6 pairs of solid elements, whose values rest on estimated surface energies, were 0.27 J/m² off (root mean square), but the 24 of a metal on a carbide, nitride or boride, mostly measured as liquid drops and then raised by 28% (the median by which the solid metals' calculated surface energies exceed their liquids' measured surface tensions), were 1.3 J/m² too high on average, and their differences hardly beat predicting none (1.15 against 1.26 J/m²). The work functions of 41 faces, nearly all of elements, were 0.31 eV off, and 0.11 eV too low on average. Works between other compounds, and the distance, are unchecked. About a fifth of the library was added after this comparison: most of its magnets, ordered alloys and semimetals, every crystal of over 24 atoms, and those with Pr, Nd or a noble gas.", "properties": {"work of separation": {"bar": "missed, with an error in a change of 1.18 J/m², against a bar of 0.45 and 1.44 for predicting no change", "least_change_taken_as_resolved": "1.45 J/m²"}, "contact potential": {"bar": "missed, with an error in a change of 0.41 eV, against a bar of 0.30 and 0.82 for predicting no change", "least_change_taken_as_resolved": "0.45 eV"}}}, "warnings": ["The 4f electrons of Nd are held in the core, as for a trivalent atom, by pslibrary's PAW files with an added f projector that was set by agreement with VASP.", "Nothing tests how far the two crystals would react in time, or whether this interface could be grown. Other faces, endings or oxygen contents can give very different values."], "substrate": {"formula": "NdTe", "space_group": "Fm-3m", "lattice_lengths_A": [6.339, 6.339, 6.339], "face": "(100)", "cells_in_the_ending": 1, "outer_planes_before_relaxing": "NdTe, NdTe at 3.2 Å", "on_the_relaxed_bare_face": "each element's outermost atom lies at a depth of 0.0 Å for Te and 0.5 Å for Nd", "bare_work_function_eV": 3.02}, "film": {"formula": "Ni3Sn4", "space_group": "C2/m", "lattice_lengths_A": [12.135, 4.041, 5.201], "face": "(001)", "cells_in_the_ending": 1, "outer_planes_before_relaxing": "NiSn, Sn at 0.7 Å, Ni at 1.7 Å, Sn at 2.6 Å", "on_the_relaxed_bare_face": "each element's outermost atom lies at a depth of 0.0 Å for Sn and 0.1 Å for Ni", "note": "The lattice lengths are the unstrained crystal's, and the bare levels the strained film's.", "bare_work_function_eV": 4.45}, "fit": "5 cells of Ni₃Sn₄(001) on 6 of NdTe(100), with [1-10] along [001], in 120.5 Å² and 153 atoms; the film is strained by −0.8% and −0.9% in the plane and +0.9% along its normal", "values": {"work_of_separation_J_per_m2": 1.36, "shortest_distance_across_A": 2.56, "contact_potential_eV": 1.42}, "standard_errors": {}, "definitions": {"work_of_separation_J_per_m2": "The energy to part the interface into two relaxed slabs, with the film still strained.", "shortest_distance_across_A": "The shortest distance between an atom of the substrate and one of the film.", "contact_potential_eV": "The film's work function less the substrate's, on the bare faces that join."}, "search": ["the learned potential PET-MAD, with D3's dispersion, relaxed 32 placings, and has a work of separation of 1.39 J/m² for this one", "NdTe ends, before relaxing and in one cell of its face, in NdTe, NdTe at 3.2 Å", "Ni₃Sn₄ ends, before relaxing and in one cell of its face, in NiSn, Sn at 0.7 Å, Ni at 1.7 Å, Sn at 2.6 Å", "the potential has no spin, and was given La in place of Nd"], "other_endings": [], "bonding": "shortest distance across 2.56 Å (Ni–Nd, the film's atom first); contacts within 1.17 times their covalent radii and 0.7 Å of both atoms' shortest: Ni–Nd 4.1 per nm² at 2.56–3.16 Å, Sn–Nd 9.1 per nm² at 3.09–3.50 Å", "structure": {"cell_A": [[4.482, 4.482, 0.0], [-13.447, 13.447, 0.0], [0.0, 0.0, 40.32]], "symbols": "Nd Te Nd Te Nd Te Nd Te Nd Te Nd Te Nd Te Nd Te Nd Te Nd Te Nd Te Nd Te Nd Te Nd Te Nd Te Nd Te Nd Te Nd Te Nd Te Nd Te Nd Te Nd Te Nd Te Nd Te Ni Sn Sn Ni Sn Sn Ni Ni Sn Sn Ni Sn Sn Ni Ni Sn Sn Ni Sn Sn Ni Ni Sn Sn Ni Sn Sn Ni Ni Sn Sn Ni Sn Sn Ni Ni Sn Sn Ni Sn Sn Ni Ni Sn Sn Ni Sn Sn Ni Ni Sn Sn Ni Sn Sn Ni Ni Sn Sn Ni Sn Sn Ni Ni Sn Sn Ni Sn Sn Ni Ni Sn Sn Ni Sn Sn Ni Ni Sn Sn Ni Sn Sn Ni Ni Sn Sn Ni Sn Sn Ni Ni Sn Sn Ni Sn Sn Ni Ni Sn Sn Ni Sn Sn Ni", "substrate_atoms": 48, "positions_from_the_learned_potential_A": [[-6.72, 11.21, 7.49], [-8.96, 8.96, 7.03], [-4.48, 13.44, 10.4], [-6.72, 11.2, 10.58], [-6.75, 11.18, 13.71], [-4.51, 13.42, 13.84], [-4.58, 13.37, 17.67], [-6.86, 11.17, 16.88], [-11.2, 11.21, 7.49], [-8.96, 13.45, 7.03], [-8.96, 13.44, 10.4], [-6.72, 15.68, 10.58], [-6.73, 15.68, 13.69], [-8.97, 13.44, 13.83], [-9.16, 13.36, 17.66], [-6.83, 15.61, 16.89], [-2.24, 6.72, 7.49], [-4.48, 4.48, 7.03], [0.0, 8.96, 10.4], [-2.24, 6.72, 10.58], [-2.22, 6.72, 13.73], [-4.47, 4.5, 13.82], [-4.36, 4.57, 17.86], [-2.09, 6.76, 16.95], [-6.72, 6.72, 7.49], [-4.48, 8.96, 7.03], [-4.48, 8.96, 10.4], [-2.24, 11.2, 10.58], [-6.72, 6.74, 13.71], [-4.46, 8.97, 13.86], [-4.46, 8.97, 17.5], [-6.69, 6.73, 16.88], [-11.2, 15.69, 7.49], [-13.44, 13.45, 7.03], [-8.96, 17.93, 10.4], [-11.2, 15.68, 10.58], [-11.17, 15.71, 13.68], [0.02, 0.03, 13.72], [0.11, 0.14, 17.0], [-11.07, 15.79, 16.85], [-2.24, 2.24, 7.49], [0.0, 4.48, 7.03], [0.0, 4.48, 10.4], [2.24, 6.72, 10.58], [-2.24, 2.26, 13.68], [0.01, 4.48, 13.82], [0.01, 4.39, 17.58], [2.17, 6.7, 16.84], [-8.18, 16.11, 33.18], [-12.13, 14.14, 33.29], [-8.7, 13.61, 32.81], [-10.74, 12.59, 31.74], [-8.37, 16.02, 30.72], [-11.25, 14.58, 30.19], [-8.86, 13.53, 30.03], [-9.41, 15.5, 28.38], [-13.26, 13.58, 28.26], [-9.89, 13.01, 27.63], [-11.96, 11.96, 26.68], [-9.55, 15.4, 25.73], [-12.45, 13.94, 25.09], [-10.03, 12.91, 24.98], [-10.57, 14.87, 23.3], [-8.17, 13.86, 23.17], [-11.04, 12.42, 22.55], [-8.64, 15.84, 21.6], [-10.74, 14.87, 20.53], [4.26, 4.41, 20.12], [-11.21, 12.4, 19.96], [-1.01, 1.77, 33.18], [-0.47, 4.28, 33.29], [2.95, 3.75, 32.81], [0.91, 2.73, 31.74], [-1.2, 1.68, 30.72], [0.4, 4.72, 30.19], [2.8, 3.67, 30.03], [2.25, 5.64, 28.38], [-1.61, 3.71, 28.26], [1.76, 3.15, 27.63], [-0.3, 2.1, 26.68], [2.11, 5.54, 25.73], [-0.8, 4.08, 25.09], [1.63, 3.05, 24.98], [1.06, 5.02, 23.32], [3.49, 3.97, 23.18], [0.6, 2.53, 22.62], [2.97, 5.99, 21.69], [0.95, 4.94, 20.64], [-1.98, 3.46, 20.09], [0.37, 2.46, 20.11], [-2.8, 5.35, 33.18], [-2.26, 7.87, 33.29], [1.16, 7.34, 32.81], [-0.88, 6.31, 31.74], [-2.99, 5.26, 30.72], [-1.39, 8.3, 30.19], [1.01, 7.26, 30.03], [-4.03, 4.75, 28.38], [-3.4, 7.3, 28.26], [-0.03, 6.74, 27.63], [-2.1, 5.69, 26.68], [-4.17, 4.64, 25.73], [-2.59, 7.67, 25.09], [-0.17, 6.64, 24.98], [-0.74, 8.58, 23.34], [-2.82, 3.1, 23.19], [-1.22, 6.07, 22.59], [-3.32, 5.07, 21.59], [-0.98, 8.46, 20.75], [-3.85, 7.05, 20.07], [-1.39, 5.99, 19.99], [-4.59, 8.94, 33.18], [-4.06, 11.45, 33.29], [-5.12, 6.44, 32.81], [-2.68, 9.9, 31.74], [-4.78, 8.85, 30.72], [-3.18, 11.89, 30.19], [-5.27, 6.36, 30.03], [-5.82, 8.33, 28.38], [-5.19, 10.89, 28.26], [-1.82, 10.33, 27.63], [-3.89, 9.28, 26.68], [-5.96, 8.23, 25.73], [-4.38, 11.25, 25.09], [-1.96, 10.22, 24.98], [-6.97, 7.71, 23.34], [-4.59, 6.66, 23.18], [-3.03, 9.73, 22.66], [-5.11, 8.67, 21.65], [-7.13, 7.62, 20.59], [-5.49, 10.74, 20.1], [-3.21, 9.55, 20.13], [-6.39, 12.53, 33.18], [-10.33, 10.55, 33.29], [-6.91, 10.02, 32.81], [-8.95, 9.0, 31.74], [-6.57, 12.43, 30.72], [-9.46, 10.99, 30.19], [-7.06, 9.95, 30.03], [-7.62, 11.92, 28.38], [-6.99, 14.47, 28.26], [-8.1, 9.43, 27.63], [-5.68, 12.86, 26.68], [-7.75, 11.81, 25.73], [-6.18, 14.84, 25.09], [-8.23, 9.33, 24.98], [-8.79, 11.32, 23.3], [-6.4, 10.24, 23.21], [-4.79, 13.29, 22.71], [-6.85, 12.22, 21.69], [-8.9, 11.26, 20.52], [-7.27, 14.25, 20.11], [-4.93, 13.24, 20.23]], "relaxed_positions_A": [[-6.72, 11.21, 7.49], [-8.96, 8.96, 7.03], [-4.48, 13.44, 10.4], [-6.72, 11.2, 10.58], [-6.73, 11.2, 13.69], [-4.5, 13.44, 13.76], [-4.58, 13.41, 17.63], [-6.85, 11.2, 16.84], [-11.2, 11.21, 7.49], [-8.96, 13.45, 7.03], [-8.96, 13.44, 10.4], [-6.72, 15.68, 10.58], [-6.72, 15.69, 13.69], [-8.96, 13.45, 13.77], [-9.17, 13.39, 17.7], [-6.82, 15.66, 16.87], [-2.24, 6.72, 7.49], [-4.48, 4.48, 7.03], [0.0, 8.96, 10.4], [-2.24, 6.72, 10.58], [-2.22, 6.73, 13.7], [-4.48, 4.5, 13.74], [-4.34, 4.62, 17.86], [-2.08, 6.78, 16.86], [-6.72, 6.72, 7.49], [-4.48, 8.96, 7.03], [-4.48, 8.96, 10.4], [-2.24, 11.2, 10.58], [-6.74, 6.72, 13.7], [-4.49, 8.95, 13.78], [-4.51, 8.9, 17.48], [-6.75, 6.68, 16.83], [-11.2, 15.69, 7.49], [-13.44, 13.45, 7.03], [-8.96, 17.93, 10.4], [-11.2, 15.68, 10.58], [-11.18, 15.71, 13.68], [0.02, 0.03, 13.67], [0.1, 0.15, 16.94], [-11.12, 15.81, 16.81], [-2.24, 2.24, 7.49], [0.0, 4.48, 7.03], [0.0, 4.48, 10.4], [2.24, 6.72, 10.58], [-2.25, 2.27, 13.67], [0.01, 4.49, 13.76], [-0.04, 4.39, 17.58], [2.16, 6.71, 16.79], [-8.16, 16.1, 33.1], [-12.11, 14.13, 33.21], [-8.68, 13.6, 32.73], [-10.72, 12.58, 31.66], [-8.35, 16.01, 30.64], [-11.23, 14.57, 30.11], [-8.84, 13.52, 29.95], [-9.39, 15.49, 28.3], [-13.24, 13.56, 28.18], [-9.87, 13.0, 27.55], [-11.94, 11.95, 26.6], [-9.53, 15.39, 25.65], [-12.43, 13.93, 25.01], [-10.01, 12.9, 24.9], [-10.54, 14.87, 23.21], [-8.14, 13.85, 23.08], [-11.03, 12.4, 22.45], [-8.63, 15.83, 21.47], [-10.74, 14.83, 20.47], [4.26, 4.42, 20.01], [-11.22, 12.37, 19.86], [-0.99, 1.76, 33.1], [-0.45, 4.27, 33.21], [2.97, 3.74, 32.73], [0.93, 2.72, 31.66], [-1.18, 1.66, 30.64], [0.42, 4.71, 30.11], [2.82, 3.66, 29.95], [2.27, 5.63, 28.3], [-1.59, 3.7, 28.18], [1.78, 3.14, 27.55], [-0.28, 2.09, 26.6], [2.13, 5.53, 25.65], [-0.78, 4.07, 25.01], [1.65, 3.04, 24.9], [1.09, 5.01, 23.21], [3.52, 3.96, 23.08], [0.62, 2.53, 22.53], [2.99, 5.99, 21.61], [0.98, 4.95, 20.53], [-1.97, 3.45, 20.03], [0.39, 2.46, 20.01], [-2.78, 5.34, 33.1], [-2.24, 7.85, 33.21], [1.18, 7.32, 32.73], [-0.86, 6.3, 31.66], [-2.97, 5.25, 30.64], [-1.37, 8.29, 30.11], [1.02, 7.25, 29.95], [-4.01, 4.74, 28.3], [-3.38, 7.29, 28.18], [-0.01, 6.73, 27.55], [-2.08, 5.68, 26.6], [-4.15, 4.63, 25.65], [-2.57, 7.66, 25.01], [-0.15, 6.62, 24.9], [-0.72, 8.58, 23.25], [-2.79, 3.1, 23.11], [-1.2, 6.06, 22.51], [-3.3, 5.08, 21.5], [-0.97, 8.47, 20.67], [-3.86, 7.06, 19.99], [-1.41, 5.99, 19.93], [-4.57, 8.93, 33.1], [-4.04, 11.44, 33.21], [-5.1, 6.43, 32.73], [-2.66, 9.89, 31.66], [-4.76, 8.84, 30.64], [-3.16, 11.88, 30.11], [-5.25, 6.35, 29.95], [-5.8, 8.32, 28.3], [-5.17, 10.87, 28.18], [-1.8, 10.31, 27.55], [-3.87, 9.26, 26.6], [-5.94, 8.22, 25.65], [-4.36, 11.24, 25.01], [-1.94, 10.21, 24.9], [-6.94, 7.71, 23.26], [-4.56, 6.65, 23.1], [-3.01, 9.73, 22.57], [-5.08, 8.66, 21.59], [-7.1, 7.61, 20.52], [-5.49, 10.72, 20.04], [-3.2, 9.57, 20.04], [-6.37, 12.51, 33.1], [-10.31, 10.54, 33.21], [-6.89, 10.01, 32.73], [-8.93, 8.99, 31.66], [-6.55, 12.42, 30.64], [-9.44, 10.98, 30.11], [-7.04, 9.94, 29.95], [-7.6, 11.91, 28.3], [-6.97, 14.46, 28.18], [-8.08, 9.42, 27.55], [-5.66, 12.85, 26.6], [-7.73, 11.8, 25.65], [-6.16, 14.83, 25.01], [-8.21, 9.31, 24.9], [-8.77, 11.31, 23.19], [-6.37, 10.23, 23.14], [-4.76, 13.29, 22.63], [-6.82, 12.2, 21.62], [-8.89, 11.25, 20.45], [-7.26, 14.17, 20.04], [-4.92, 13.21, 20.16]], "largest_force_eV_per_A": 0.043}, "run_times": ["structure search with the learned potential PET-MAD and D3 (153 atoms): 198 s on 16 vCPUs (AMD EPYC).", "r²SCAN+rVV10 relaxation of a slab in our DFT code, 3 runs (48 to 153 atoms): 85 to 2,161 s each on 16 vCPUs (Intel Xeon).", "r²SCAN+rVV10 single point of a slab in our DFT code (153 atoms): 336 s on 60 vCPUs (AMD EPYC).", "r²SCAN+rVV10 single point of a slab in our DFT code, 2 runs (48 to 105 atoms): 75 to 227 s each on 16 vCPUs (Intel Xeon)."]}